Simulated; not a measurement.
{"formula": "SrLaSi3", "space_group": "Cmcm", "property": "plasma frequency and Fermi velocity", "method": {"name": "r²SCAN", "program": "The DFT code and BoltzTraP2 26.3.1", "known_error": "In our tests on 28 metals, its plasma frequencies missed the measured ones by 13% in the median and were mostly too high, most of all in the magnets Fe and FeSn, at 1.7 and 2.6 times the measured."}, "notes": ["BoltzTraP2 interpolated the bands from 14921 irreducible k-points. The sums over the Fermi surface are at 300 K, without spin–orbit coupling. The plasma frequency is Drude's, unscreened. All electrons are taken to have one mean free path λ, which isn't calculated. Correlations that make electrons heavier are left out."], "values": {"plasma_frequency_eV": 3.0, "rms_fermi_velocity_1e5_m_per_s": 4.17, "resistivity_times_mean_free_path_1e-16_ohm_m2": 24.4, "lowest_plasma_frequency_eV": 1.99, "highest_plasma_frequency_eV": 4.03, "resistivity_times_mean_free_path_along_best_axis_1e-16_ohm_m2": 14.3, "resistivity_times_mean_free_path_along_worst_axis_1e-16_ohm_m2": 52.7}, "structure": {"cell": {"a": 4.61, "b": 25.581, "c": 4.042}, "sites": [["Sr", "4c", 0, 0.2011, 0.25], ["La", "4c", 0, 0.9319, 0.25], ["Si", "4c", 0, 0.3333, 0.25], ["Si", "4c", 0, 0.5224, 0.25], ["Si", "4c", 0, 0.6149, 0.25]], "relaxed_in": "r²SCAN", "starting_structure": "a calculated one from the Alexandria database"}, "ground_state": {"method": "r²SCAN", "program": "dft", "energy_above_hull_meV_per_atom": 25, "magnetic_order": "none"}, "notes_on_the_results": {"notes": ["The plasma frequency is 4.03 eV along c, 2.61 along a and 1.99 along b, with a root mean square of 3.00. On their own k-mesh, these sums have 0.47 states per eV and atom at the Fermi level.", "The resistivity times λ is 14.3 × 10⁻¹⁶ Ω m² along c, 29.2 along a and 52.7 along b, with a harmonic mean of 24.4."]}, "run_times": {"this_property": ["r²SCAN single point with band energies, 23 runs (10 atoms, 196 k-points): from 11 s (bands at 77 k-points) to 58 s (bands at 2,132 k-points) on 16 vCPUs (AMD EPYC), summing to 13 min.", "BoltzTraP2, band interpolation and Boltzmann transport, 5 runs (10 atoms, 5 bands): from 3 s (77 irreducible k-points) to 45 s (2,760 irreducible k-points) on 4 vCPUs (AMD EPYC), summing to 63 s.", "BoltzTraP2, band interpolation and Boltzmann transport, 2 runs (10 atoms, 5 bands): 3.1 min (7,276 irreducible k-points) and 18 min (14,921 irreducible k-points) on 32 vCPUs (AMD EPYC).", "Together these used 15 vCPU-hours."]}}